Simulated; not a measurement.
{"formula": "V2SiO4", "space_group": "Pnma", "property": "magnetic ground state among collinear orders", "method": {"name": "r²SCAN+U (U = 1 eV on V)", "program": "dft", "known_error": "On oxides and halides with a U in our tests, it told rightly whether a magnet has a net moment or is an antiferromagnet in 158 of 184, missed measured ordered moments by 0.3 μB on average, and gave an order to 10 of 11 that really have none. Its competing phases and elements may have used one too. Put on one zero, their energies agreed within 0.13 meV per atom in nine of ten, but about one magnetic run in fifty ended in another state."}, "notes": ["The moments are spins alone, and a site's is that within a sphere whose radius is about 0.4 of its atom's shortest bond.", "A label such as V1 counts that element's sites, in the structure's order.", "In our tests on oxides, the gap in r²SCAN with a U missed measured ones by 0.5 eV on average, and was about as often too wide as too narrow."], "caution": "Some of these results are doubtful; see the notes after them.", "structure": {"cell": {"a": 10.484, "b": 6.076, "c": 4.862}, "sites": [["V", "4a", 0, 0, 0], ["V", "4c", 0.2274, 0.25, 0.494], ["Si", "4c", 0.4053, 0.25, 0.9281], ["O", "4c", 0.05, 0.25, 0.7066], ["O", "4c", 0.405, 0.25, 0.2605], ["O", "8d", 0.1614, 0.5362, 0.2786]], "relaxed_in": "r²SCAN+U (U = 1 eV on V)", "starting_structure": "a calculated one from the Alexandria database"}, "values": {"magnetic_order": "antiferromagnetic", "kind_of_order_is_decided_in_this_method": false, "net_moment_μB_per_formula_unit": 0.0, "site_moments_μB": {"V1": [2.24, -2.24], "V2": [2.27, -2.27]}, "list_of_orders": [{"order": "the ground state's order (spins opposed in all of the V1–V1 pairs at 3.09 Å, none of the V2–V2 pairs at 3.95 Å, all at 5.66 Å and none of the V1–V1 pairs at 5.78 Å)", "energy_meV_per_magnetic_atom": -58}, {"order": "spins opposed in all of the V1–V1 pairs at 3.09 Å, none of the V2–V2 pairs at 3.95 Å, all at 5.66 Å and all of the V1–V1 pairs at 5.78 Å", "energy_meV_per_magnetic_atom": -58}, {"order": "spins opposed in all of the V1–V1 pairs at 3.09 Å, none of the V2–V2 pairs at 3.95 Å, none at 5.66 Å and none of the V1–V1 pairs at 5.78 Å", "energy_meV_per_magnetic_atom": -58}, {"order": "parallel spins", "energy_meV_per_magnetic_atom": 0}]}, "ground_state": {"method": "r²SCAN+U", "program": "dft", "energy_above_hull_meV_per_atom": 27}, "notes_on_the_results": {"notes": ["By their coarse meshes of k-points, the list's energies can be several meV off.", "The crystal lies 27 meV per atom above another structure of this formula, one from the Materials Project in space group Fd-3m.", "The magnetic order is undecided, since the lowest states are too close to rank with confidence. One of them has a net moment of 3.0 μB per formula unit, and the values are for another. Spins are opposed in all of the V1–V1 pairs at 3.04 Å and in half of the V1–V2 pairs at 3.24 Å.", "This is the lowest state found from 38 collinear starts. The list's distances and energies, per V, are from rougher runs with fewer k-points, on the structure relaxed from parallel spins. With the two compared states relaxed and with the full k-points, this state lies 67 meV per V below parallel spins. The list leaves out further states, from −58 up.", "By our own fit to the orders' energies, the couplings compete. So a non-collinear order, which this search leaves out, may be lower on the undistorted crystal, although this order's distortion can make up for that.", "In its magnetic order, a distortion shifts atoms by up to 0.04 Å, which is averaged out in the structure that is given."]}}